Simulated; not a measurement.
{"formula": "Rb2PdF6", "space_group": "Fm-3m", "property": "point defect", "of": {"defect": "Ba on Rb's site"}, "method": {"name": "HSE06 supercell at one k-point, with the atoms held where r²SCAN left them after a search in PBEsol, and corrected for its size", "program": "VASP 6.6.1, with our DFT code for the band gap and the permittivities, and pydefect 0.10.1 for the correction"}, "notes": ["Charges from +1 to −1 were calculated, in a supercell of 54 atoms whose images lie 10.5 Å apart. There, at one mean-value k-point, away from Γ, VASP relaxed ten defect structures with PBEsol, and then, with r²SCAN, the best at each charge that the defect held. A relaxation stops, often at its first step in the second functional, once it is predicted to gain under 4 meV more in the first or 8 meV in the second, and that gain is counted. One that runs out of steps may have up to 50 meV left. The size correction (after Kumagai and Oba) uses a static permittivity of 4.9.", "Only the nearest neighbours are listed, so longer bonds may be left out.", "In such a compound of Pd, HSE06's gap may be too wide as well as too narrow, and the levels' depths err with it.", "The remaining notes are on the crystal's structure and ground state.", "In our tests on compounds of Rh, Ir, Pd, Pt or Au with oxygen or a halogen, the gap in r²SCAN was typically 30 to 50% narrower than HSE06's, which may itself be too wide."], "caution": "Some of these results are doubtful; see the notes after them.", "structure": {"cell": {"a": 8.538}, "sites": [["Rb", "8c", 0.25, 0.25, 0.25], ["Pd", "4a", 0, 0, 0], ["F", "24e", 0.2246, 0, 0]], "relaxed_in": "r²SCAN", "starting_structure": "a calculated one from the Materials Project"}, "values": {"host_band_gap_eV": 4.61, "stable_charges": [1, 0], "further_charges_may_be_stable": true, "transition_levels": [{"charges": "+1/0", "above_valence_band_eV": 3.39, "below_conduction_band_eV": 1.22}]}, "ground_state": {"method": "r²SCAN", "program": "our DFT code", "energy_above_hull_meV_per_atom": 0, "magnetic_order": "none"}, "notes_on_the_results": {"notes": ["VASP then ran HSE06 on two of the defect's structures and on the perfect cell, with the atoms held. Those are the states that were stable in r²SCAN or might become so, and the hybrid hasn't tested any other charge. The valence-band top is the perfect cell's highest level, moved by r²SCAN's step from its k-point to the true top, and the gap of 4.6 eV is HSE06's by our DFT code.", "As the Fermi level rises through the gap, the defect's charge goes from +1 to 0. (+1/0) lies 3.39 eV above the valence-band top and 1.22 eV below the conduction-band bottom. No negative state was found to be stable in the gap (but no starting structure put a second electron into the first one's distortion).", "Counting from the valence-band top, the study from r²SCAN's energies, in the same gap, has (+1/0) at 2.25 eV. That study's energy at a charge of 0 isn't plain r²SCAN's, whose self-interaction tends to spread a carrier. The trapped electron's energy is taken from its orbital, as calculated in the same structure without that carrier.", "At a charge of +1, it has 12 F at 2.84 to 2.87 Å, where Rb had 12 F at 3.03 Å. At a charge of 0, with one unpaired electron and 67% of the atoms' spin on one Pd, it has 12 F at 2.66 to 3.03 Å, where Rb had 12 F at 3.03 Å.", "With self-interaction taken out, the study in r²SCAN traps an electron 2.36 eV from the conduction-band bottom, at a charge of 0. Methods can differ by half an eV or more on such a carrier, even on one structure.", "At a charge of −1 the extra electrons spread widely from each of the search's usual starting structures that settled in PBEsol, whose conduction band lies too low. A DX centre isn't ruled out.", "Another form of this crystal is 2 meV per atom lower, so this one may be unstable to a distortion that this supercell can't hold."], "on_the_method": {"known_error": "Twenty donors' levels were 0.13 eV from measured ones on average, but the eight deeper than 0.1 eV were 0.3 off and the worst 1.2."}}, "run_times": {"this_property": ["Our DFT code, r²SCAN single point (9 atoms, 4×4×4 k-mesh): 6 s on 4 vCPUs (AMD EPYC).", "Our DFT code, HSE06 single point (9 atoms, 4×4×4 k-mesh): 11 s on 16 vCPUs (AMD EPYC).", "Our DFT code, r²SCAN single point with band energies (9 atoms, 5×5×5 k-mesh, bands at 4 k-points): 7 s on 4 vCPUs (AMD EPYC).", "Our DFT code, r²SCAN DFPT Γ-point phonons, permittivity and Born charges with their ground state (9 atoms, 5×5×5 k-mesh, further k-points of its own for the field's response): 17 s on 16 vCPUs (AMD EPYC).", "pydefect, finite-size charge corrections, 20 runs: 2 to 3 s each on 4 vCPUs (AMD EPYC), summing to 44 s.", "Its runs, timed or not, include those on the perfect crystal, and the semilocal search for the defect's structures."]}}